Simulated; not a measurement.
{"formula": "Ca4AsP2", "space_group": "I-42d", "property": "Bader charges", "method": {"name": "r²SCAN, with Bader's analysis of the density", "program": "our DFT code", "known_error": "In our tests on over 100 crystals, our DFT code's and VASP's mean charges of an element differed by 0.01 e in the median, and by about 0.3 e at most, in perchlorates, where our DFT code's match a calculation with all the electrons."}, "notes": ["A Bader charge is not an oxidation state: in a salt it's usually smaller, and in an alloy it also counts how the atoms share the space.", "Our own script averages the atoms' charges, and gives any maximum of the density on a bond between two like atoms of a non-metal or metalloid to those atoms.", "Electrons between the atoms, as in an electride, count as an atom's unless the density has a maximum there."], "structure": {"cell": {"a": 8.8, "c": 8.744}, "sites": [["Ca", "16e", 0.0705, 0.1783, 0.3083], ["As", "4a", 0, 0, 0], ["P", "8d", 0.3737, 0.25, 0.125]], "relaxed_in": "r²SCAN", "starting_structure": "a calculated one from the Alexandria database"}, "values": {"mean_charges_e": {"Ca": 1.4, "As": -1.82, "P": -1.9}, "mean_basin_volumes_Å3": {"Ca": 14.2, "As": 38.5, "P": 36.9}}, "ground_state": {"method": "r²SCAN", "program": "our DFT code", "energy_above_hull_meV_per_atom": 68, "magnetic_order": "none"}, "run_times": {"this_property": ["Our DFT code, r²SCAN single point with Bader charges (14 atoms, 256 k-points): 35 s on 4 vCPUs (AMD EPYC)."]}}